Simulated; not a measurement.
{"formula": "Nd3SbO7", "space_group": "Cmcm", "property": "effective masses", "method": {"name": "r²SCAN without spin–orbit coupling or phonons, as the bare bands' conductivity masses, averaged over each edge's carriers at 300 K", "program": "Our DFT code and BoltzTraP2 26.3.1", "known_error": "We have no test with 4f electrons in the core, and in our tests against HSE06 with spin–orbit coupling, r²SCAN's mean masses were 8% off for the electrons of 12 semiconductors and 13% off for the holes of nine, which were mostly too light."}, "notes": ["A carrier's mass is the harmonic mean over directions.", "The distance to the next band is the least at one k-point, among the states within 0.1 eV of the edge.", "Real 4f levels, which are left out, can lie within the gap, and then take the place of a band edge.", "Coordinates of k are in the reciprocal axes of the conventional cell.", "The remaining notes are on the crystal's structure and ground state.", "Nd is calculated as trivalent, with its 4f electrons held in the core, so their moment and levels are left out. Its PAW file is pslibrary's, regenerated with an added f projector that was set by agreement with VASP.", "The gap in r²SCAN is usually too narrow, but the 4f levels that are left out, above all Pr's and Tb's, can really lie inside a wide gap, and make the real one narrower still.", "The ground state's values with spin–orbit coupling are our DFT code's without it, plus the changes that VASP finds in r²SCAN, since our DFT code can't add it with our PAW files that hold 4f electrons in the core."], "structure": {"cell": {"a": 10.939, "b": 7.546, "c": 7.664}, "sites": [["Nd", "4a", 0, 0, 0], ["Nd", "8g", 0.2267, 0.2939, 0.25], ["Sb", "4b", 0, 0.5, 0], ["O", "4c", 0, 0.4206, 0.25], ["O", "8g", 0.1317, 0.0212, 0.25], ["O", "16h", 0.1258, 0.3144, 0.5345]], "relaxed_in": "r²SCAN", "starting_structure": "a calculated one from the Materials Project"}, "values": {"electron_mass_mₑ": 0.57, "electron_masses_by_direction_mₑ": {"along a": 0.48, "along b": 0.6, "along c": 0.64}, "electron_density_of_states_mass_mₑ": 0.55, "effective_density_of_conduction_states_at_300_K_per_cm3": 1e+19, "conduction_bottom_at": "Γ", "distance_to_the_next_conduction_band_eV": 1.11, "hole_mass_mₑ": 1.9, "hole_masses_by_direction_mₑ": {"along b": 1.1, "along a": 2.4, "along c": 5.1}, "hole_density_of_states_mass_mₑ": 2.3, "effective_density_of_valence_states_at_300_K_per_cm3": 9e+19, "valence_top_at": "zone-boundary point k = (1, 0, 0)", "distance_to_the_next_valence_band_eV": 0.03}, "ground_state": {"method": "r²SCAN", "program": "our DFT code", "energy_above_hull_meV_per_atom": 0, "magnetic_order_without_4f_moments": "none"}, "run_times": {"this_property": ["Our DFT code, r²SCAN single point with band energies, 5 runs (22 atoms, 36 k-points): from 10 s (bands at 40 k-points) to 28 s (bands at 320 k-points) on 16 vCPUs (AMD EPYC), summing to 1.9 min.", "BoltzTraP2, band interpolation and Boltzmann transport (22 atoms, 5 bands, 437 irreducible k-points): 4 s on 4 vCPUs (AMD EPYC).", "Together these used 31 vCPU-minutes."]}}